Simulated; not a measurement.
{"material": "amorphous Si₀.₈Ga₀.₂O₁.₉ on Ge", "family": "amorphous insulators on silicon, germanium and other cubic channels", "design": {"channel": "Ge", "host": "Si", "guest": "Ga", "share": 0.2, "nitrogen": 0}, "what": "one periodic stack of amorphous Si₀.₈Ga₀.₂O₁.₉ and Ge(001), with two interfaces", "formula": "Ga10Ge88O111Si40", "method": "A stack is periodic, with two abrupt interfaces on Ge(001), and has no native oxide, interlayer, hydrogen or fixed charge. The insulator has just enough extra anions to take the electrons of the faces' cut bonds. The insulator was melted and quenched between the faces by the learned potential PET-MAD, with every mass set to 25 u, under restraints that keep the channel whole, its back bonds free of anions, the anions apart and the film unpolarised. Then r²SCAN relaxed it for up to about eight steps at one k-point, with the channel's inner planes held, and lined up the two sides by the potentials at their atoms. The insulator's edges are medians over 6 cells of the glass alone, which PET-MAD quenched and r²SCAN relaxed. They are from PBE0 with 1/ε∞ of exact exchange, in one snapshot of PET-MAD's zero-point and 300 K vibrations. The channel's edges are HSE06's at r²SCAN's lattice, with the valence edge raised as spin–orbit coupling raises r²SCAN's. The code is our DFT code, but for the channel's lattice and spin–orbit shift and the glass's ε∞, which are VASP's.", "check_against_measurements": {"summary": "This method failed its check, against internal photoemission from one group on 12 channels and photoemission from seven groups on silicon. Between channels, a change in the insulator's conduction edge over the channel's valence edge was 0.68 eV off (root mean square), where 0.5 was allowed and predicting no change gives 0.70. A change of insulator was 0.69 eV off for electrons, against 0.64, and 0.87 for holes, against 0.92. Without silica, both were about twice as far off as predicting no change. Against internal photoemission, the conduction edges of insulators other than silica lay 0.5 eV too low on silicon, on average, and 0.5 eV too high on germanium. Barriers for holes were 0.7 eV too high on average, and Al₂O₃'s and HfO₂'s on silicon 0.9 to 2.3 eV too high. Nine of the alloy channels weren't compared, SiGe among them. The channel's gap, which the barrier for electrons subtracts, is unchecked, as are the density, the permittivity and the bonds.", "properties": {}}, "caveats": ["The potential feels no long-range field, and it sets where the ions near the interface end up, and so the interface's dipole. Melting eight pairs again in r²SCAN moved their mean barriers by up to 0.7 eV, and the standard errors leave that out.", "A stack has a gap if r²SCAN gives it over 0.3 eV at its one k-point. The others are averaged in, and the mean is unsound if they are the majority.", "By our own rule, a cell is partly crystallised if its cations' strongest Bragg peak is over half a perfect crystal's. Glassy ones have 0.15 to 0.4 of it, and some lie between.", "The hybrid's gaps of these glasses can miss those of real films by about 2 eV either way. Silica's is 9.9 eV against a measured 8.9 (Afanas'ev and Stesmans, 2000)."], "this_stack": {"electron_barrier_ev": 3.32, "hole_barrier_ev": 4.282, "r2scan_gap_at_one_k_point_ev": 0.226}, "mean_of_all_stacks": {"electron_barrier_ev": 3.318, "hole_barrier_ev": 4.284, "percent_with_a_gap": 90.0}, "partly_crystallised": false, "strongest_bragg_peak_of_the_cations": 0.196, "mean_atom_of_the_channel_faces": {"bonds_to_insulator_anions": 1.938, "bonds_to_insulator_cations": 0.0, "bonds_along_the_face": 0.125, "share_with_under_four_bonds": 0.062}, "largest_force_left_ev_angstrom": 0.072, "quench_ps": 13.8, "structure_from_learned_potential": {"lattice_angstrom": [[11.361, 0.0, 0.0], [0.0, 11.361, 0.0], [0.0, 0.0, 35.073]], "sites_fractional": [["Ge", 0.9676, 0.9526, 0.4057], ["Ge", 0.306, 0.2401, 0.4199], ["Ge", 0.9942, 0.4481, 0.4104], ["Ge", 0.2859, 0.7746, 0.3946], ["Ge", 0.5013, 0.9631, 0.3906], ["Ge", 0.7701, 0.251, 0.4013], ["Ge", 0.5271, 0.5567, 0.4062], ["Ge", 0.7839, 0.7145, 0.4158], ["Ge", 0.1556, 0.3623, 0.3719], ["Ge", 0.3826, 0.1216, 0.3651], ["Ge", 0.1207, 0.8705, 0.3637], ["Ge", 0.3905, 0.6303, 0.3574], ["Ge", 0.6205, 0.3795, 0.3706], ["Ge", 0.8866, 0.115, 0.3634], ["Ge", 0.6643, 0.853, 0.3634], ["Ge", 0.8949, 0.6044, 0.3678], ["Ge", 0.0138, 0.2518, 0.3268], ["Ge", 0.2456, 0.0014, 0.3247], ["Ge", 0.999, 0.7434, 0.3246], ["Ge", 0.2515, 0.4993, 0.3255], ["Ge", 0.5018, 0.2552, 0.3259], ["Ge", 0.7534, 0.004, 0.3229], ["Ge", 0.512, 0.7614, 0.3215], ["Ge", 0.7497, 0.4974, 0.327], ["Ge", 0.125, 0.125, 0.2834], ["Ge", 0.375, 0.375, 0.2834], ["Ge", 0.125, 0.625, 0.2834], ["Ge", 0.375, 0.875, 0.2834], ["Ge", 0.625, 0.125, 0.2834], ["Ge", 0.875, 0.375, 0.2834], ["Ge", 0.625, 0.625, 0.2834], ["Ge", 0.875, 0.875, 0.2834], ["Ge", 0.0, 0.0, 0.2429], ["Ge", 0.25, 0.25, 0.2429], ["Ge", 0.0, 0.5, 0.2429], ["Ge", 0.25, 0.75, 0.2429], ["Ge", 0.5, 0.0, 0.2429], ["Ge", 0.75, 0.25, 0.2429], ["Ge", 0.5, 0.5, 0.2429], ["Ge", 0.75, 0.75, 0.2429], ["Ge", 0.125, 0.375, 0.2025], ["Ge", 0.375, 0.125, 0.2025], ["Ge", 0.125, 0.875, 0.2025], ["Ge", 0.375, 0.625, 0.2025], ["Ge", 0.625, 0.375, 0.2025], ["Ge", 0.875, 0.125, 0.2025], ["Ge", 0.625, 0.875, 0.2025], ["Ge", 0.875, 0.625, 0.2025], ["Ge", 0.0, 0.25, 0.162], ["Ge", 0.25, 0.0, 0.162], ["Ge", 0.0, 0.75, 0.162], ["Ge", 0.25, 0.5, 0.162], ["Ge", 0.5, 0.25, 0.162], ["Ge", 0.75, 0.0, 0.162], ["Ge", 0.5, 0.75, 0.162], ["Ge", 0.75, 0.5, 0.162], ["Ge", 0.125, 0.125, 0.1215], ["Ge", 0.375, 0.375, 0.1215], ["Ge", 0.125, 0.625, 0.1215], ["Ge", 0.375, 0.875, 0.1215], ["Ge", 0.625, 0.125, 0.1215], ["Ge", 0.875, 0.375, 0.1215], ["Ge", 0.625, 0.625, 0.1215], ["Ge", 0.875, 0.875, 0.1215], ["Ge", 0.9945, 0.0057, 0.0808], ["Ge", 0.2499, 0.2532, 0.0804], ["Ge", 0.9907, 0.5086, 0.0824], ["Ge", 0.253, 0.7473, 0.0825], ["Ge", 0.5015, 0.0026, 0.0831], ["Ge", 0.7466, 0.2553, 0.0796], ["Ge", 0.4931, 0.5071, 0.0799], ["Ge", 0.7502, 0.7545, 0.0794], ["Ge", 0.1097, 0.3781, 0.045], ["Ge", 0.3823, 0.1288, 0.0427], ["Ge", 0.1396, 0.8902, 0.0466], ["Ge", 0.3586, 0.6215, 0.0365], ["Ge", 0.6219, 0.3864, 0.0401], ["Ge", 0.8622, 0.1214, 0.0394], ["Ge", 0.6132, 0.8742, 0.041], ["Ge", 0.8844, 0.6401, 0.0385], ["Ge", 0.0054, 0.2364, 0.0035], ["Ge", 0.3048, 0.9616, 0.0079], ["Ge", 0.0455, 0.7564, 0.0036], ["Ge", 0.1536, 0.5061, 0.9919], ["Ge", 0.5168, 0.2378, 0.0003], ["Ge", 0.7135, 0.0179, 0.9995], ["Ge", 0.4473, 0.7947, 0.0038], ["Ge", 0.7335, 0.5333, 0.0025], ["O", 0.7873, 0.5571, 0.6822], ["O", 0.8809, 0.7758, 0.6452], ["O", 0.928, 0.9578, 0.5633], ["O", 0.1398, 0.0857, 0.5081], ["Ga", 0.4873, 0.4956, 0.6448], ["Si", 0.9732, 0.0578, 0.7246], ["O", 0.0828, 0.0361, 0.9237], ["O", 0.2924, 0.6221, 0.7392], ["Ga", 0.8966, 0.8408, 0.7665], ["O", 0.5523, 0.2906, 0.5202], ["O", 0.8565, 0.8569, 0.4235], ["O", 0.2798, 0.0082, 0.9602], ["O", 0.7056, 0.7817, 0.9129], ["O", 0.8246, 0.2571, 0.8874], ["O", 0.9777, 0.3776, 0.6716], ["Si", 0.0981, 0.533, 0.4887], ["O", 0.46, 0.9812, 0.6905], ["O", 0.6082, 0.5881, 0.6348], ["Si", 0.3242, 0.3354, 0.9403], ["O", 0.3848, 0.8765, 0.5496], ["O", 0.1317, 0.818, 0.899], ["O", 0.5168, 0.0728, 0.4994], ["Si", 0.0534, 0.4969, 0.6809], ["Si", 0.9261, 0.4286, 0.947], ["O", 0.0033, 0.1457, 0.6896], ["Si", 0.4115, 0.5389, 0.8913], ["O", 0.2465, 0.0628, 0.573], ["Si", 0.0637, 0.3384, 0.5861], ["O", 0.0921, 0.0324, 0.7492], ["O", 0.8649, 0.1138, 0.7491], ["Si", 0.8253, 0.933, 0.5318], ["O", 0.6964, 0.2252, 0.58], ["O", 0.715, 0.0068, 0.8882], ["O", 0.3483, 0.4136, 0.9033], ["O", 0.1205, 0.1388, 0.9908], ["O", 0.6501, 0.65, 0.9859], ["O", 0.8605, 0.4228, 0.8294], ["O", 0.2468, 0.6981, 0.4356], ["O", 0.1788, 0.1812, 0.4413], ["O", 0.5671, 0.2802, 0.8408], ["O", 0.0479, 0.6071, 0.6512], ["O", 0.741, 0.1707, 0.4438], ["Si", 0.0088, 0.7324, 0.6335], ["O", 0.4074, 0.5356, 0.6851], ["Si", 0.4813, 0.2451, 0.6528], ["O", 0.8211, 0.0277, 0.4975], ["O", 0.8609, 0.3699, 0.4156], ["O", 0.8092, 0.5159, 0.7588], ["O", 0.6293, 0.6721, 0.4143], ["O", 0.1721, 0.6613, 0.9946], ["O", 0.492, 0.2942, 0.6968], ["O", 0.7775, 0.955, 0.9595], ["Si", 0.3481, 0.0676, 0.6879], ["O", 0.3595, 0.7121, 0.5006], ["O", 0.7974, 0.452, 0.9653], ["Ga", 0.2778, 0.7908, 0.8844], ["O", 0.5119, 0.5749, 0.921], ["O", 0.3355, 0.2091, 0.523], ["O", 0.3593, 0.9115, 0.8672], ["Ga", 0.5934, 0.6995, 0.9384], ["O", 0.2794, 0.6671, 0.5704], ["O", 0.4775, 0.8017, 0.9554], ["O", 0.6925, 0.912, 0.5461], ["O", 0.8719, 0.124, 0.8222], ["O", 0.9667, 0.2952, 0.9585], ["O", 0.4819, 0.0406, 0.584], ["Si", 0.327, 0.7514, 0.7225], ["Si", 0.6803, 0.3002, 0.5407], ["O", 0.0284, 0.6595, 0.4831], ["O", 0.0297, 0.4467, 0.4594], ["Si", 0.9672, 0.2409, 0.6568], ["O", 0.9103, 0.9008, 0.9011], ["O", 0.1335, 0.2657, 0.5535], ["O", 0.7668, 0.2937, 0.7768], ["O", 0.7113, 0.3856, 0.6377], ["Si", 0.8379, 0.4895, 0.5645], ["Si", 0.5878, 0.4232, 0.8445], ["O", 0.8376, 0.7264, 0.7298], ["O", 0.9919, 0.5521, 0.7188], ["O", 0.6504, 0.8407, 0.6765], ["Si", 0.1573, 0.9208, 0.7712], ["O", 0.4467, 0.2871, 0.9587], ["Si", 0.8928, 0.6742, 0.4971], ["Si", 0.7944, 0.158, 0.7858], ["Si", 0.8266, 0.1608, 0.4811], ["O", 0.4444, 0.5604, 0.4493], ["O", 0.459, 0.3549, 0.6244], ["O", 0.4343, 0.0968, 0.8264], ["O", 0.6063, 0.1815, 0.6453], ["O", 0.6197, 0.1324, 0.9828], ["O", 0.3168, 0.8975, 0.6191], ["O", 0.1864, 0.4654, 0.6915], ["O", 0.4216, 0.2443, 0.4552], ["Ga", 0.1477, 0.5787, 0.5752], ["O", 0.6875, 0.4394, 0.8776], ["O", 0.49, 0.2477, 0.7711], ["O", 0.488, 0.8871, 0.8053], ["Si", 0.4104, 0.2711, 0.734], ["Si", 0.2141, 0.1579, 0.5401], ["O", 0.3723, 0.1536, 0.6516], ["O", 0.3145, 0.6402, 0.8848], ["O", 0.0917, 0.5051, 0.5329], ["Si", 0.0389, 0.8973, 0.9212], ["Si", 0.3049, 0.5018, 0.7143], ["O", 0.2459, 0.8463, 0.7443], ["O", 0.7811, 0.2529, 0.5122], ["O", 0.9153, 0.4549, 0.902], ["Si", 0.7721, 0.9051, 0.9154], ["O", 0.9316, 0.3832, 0.5723], ["O", 0.8906, 0.8071, 0.5164], ["Si", 0.7743, 0.4273, 0.792], ["O", 0.3347, 0.3893, 0.7414], ["Si", 0.0829, 0.1121, 0.4671], ["O", 0.6565, 0.1051, 0.7983], ["Si", 0.5322, 0.183, 0.8091], ["Si", 0.4571, 0.2035, 0.4991], ["Si", 0.328, 0.6253, 0.4657], ["O", 0.1373, 0.4473, 0.6042], ["O", 0.7994, 0.662, 0.4634], ["O", 0.2505, 0.9651, 0.8041], ["O", 0.334, 0.1519, 0.7254], ["O", 0.4728, 0.5005, 0.8512], ["Si", 0.8225, 0.3919, 0.8734], ["O", 0.8229, 0.5592, 0.6051], ["Si", 0.2949, 0.7673, 0.5379], ["Ga", 0.6357, 0.9196, 0.7898], ["O", 0.0464, 0.8401, 0.7848], ["Ga", 0.805, 0.8312, 0.6865], ["O", 0.0313, 0.7096, 0.5868], ["O", 0.0147, 0.8409, 0.9635], ["O", 0.7115, 0.4344, 0.5518], ["Ga", 0.8049, 0.1159, 0.868], ["O", 0.0489, 0.2381, 0.6194], ["O", 0.8365, 0.2, 0.6436], ["O", 0.3916, 0.8784, 0.4134], ["Si", 0.5528, 0.8847, 0.7072], ["O", 0.866, 0.5843, 0.5315], ["O", 0.4673, 0.7797, 0.7242], ["O", 0.2304, 0.9919, 0.68], ["O", 0.1001, 0.8389, 0.6429], ["O", 0.6445, 0.4682, 0.8048], ["Ga", 0.0308, 0.8394, 0.5528], ["O", 0.1688, 0.829, 0.5296], ["O", 0.2371, 0.5244, 0.4787], ["O", 0.9628, 0.1893, 0.4704], ["Si", 0.7153, 0.248, 0.6255], ["Si", 0.1795, 0.1051, 0.9493], ["O", 0.6316, 0.9447, 0.7395], ["O", 0.048, 0.9878, 0.4474], ["Si", 0.7349, 0.5264, 0.64], ["O", 0.7825, 0.8716, 0.8003], ["O", 0.2865, 0.7611, 0.678], ["Si", 0.8546, 0.585, 0.722], ["Si", 0.2327, 0.8711, 0.655], ["O", 0.2662, 0.4265, 0.9708], ["O", 0.024, 0.518, 0.964], ["Si", 0.3556, 0.9763, 0.5834], ["Ga", 0.5577, 0.9918, 0.5417], ["O", 0.9132, 0.9277, 0.7155], ["Si", 0.3819, 0.9616, 0.8246], ["O", 0.2373, 0.2235, 0.9311]]}, "structure_after_r2scan": {"lattice_angstrom": [[11.361, 0.0, 0.0], [0.0, 11.361, 0.0], [0.0, 0.0, 35.073]], "sites_fractional": [["Ge", 0.9622, 0.9383, 0.4036], ["Ge", 0.2988, 0.2176, 0.4139], ["Ge", 0.995, 0.4335, 0.4086], ["Ge", 0.288, 0.7729, 0.3957], ["Ge", 0.5121, 0.9534, 0.3836], ["Ge", 0.7665, 0.2432, 0.3983], ["Ge", 0.5259, 0.5493, 0.4041], ["Ge", 0.7842, 0.6979, 0.4137], ["Ge", 0.1587, 0.3542, 0.371], ["Ge", 0.3901, 0.1136, 0.3607], ["Ge", 0.1214, 0.863, 0.3638], ["Ge", 0.3866, 0.6263, 0.3578], ["Ge", 0.6195, 0.3738, 0.3695], ["Ge", 0.8854, 0.107, 0.3628], ["Ge", 0.6732, 0.8402, 0.3593], ["Ge", 0.9001, 0.5941, 0.367], ["Ge", 0.0123, 0.2476, 0.3264], ["Ge", 0.2439, 0.9973, 0.3238], ["Ge", 0.9973, 0.7397, 0.324], ["Ge", 0.249, 0.4966, 0.3246], ["Ge", 0.5017, 0.2559, 0.3238], ["Ge", 0.7513, 0.0017, 0.3213], ["Ge", 0.5068, 0.7579, 0.321], ["Ge", 0.7494, 0.4953, 0.3265], ["Ge", 0.125, 0.125, 0.2834], ["Ge", 0.375, 0.375, 0.2834], ["Ge", 0.125, 0.625, 0.2834], ["Ge", 0.375, 0.875, 0.2834], ["Ge", 0.625, 0.125, 0.2834], ["Ge", 0.875, 0.375, 0.2834], ["Ge", 0.625, 0.625, 0.2834], ["Ge", 0.875, 0.875, 0.2834], ["Ge", 0.0, 0.0, 0.2429], ["Ge", 0.25, 0.25, 0.2429], ["Ge", 0.0, 0.5, 0.2429], ["Ge", 0.25, 0.75, 0.2429], ["Ge", 0.5, 0.0, 0.2429], ["Ge", 0.75, 0.25, 0.2429], ["Ge", 0.5, 0.5, 0.2429], ["Ge", 0.75, 0.75, 0.2429], ["Ge", 0.125, 0.375, 0.2025], ["Ge", 0.375, 0.125, 0.2025], ["Ge", 0.125, 0.875, 0.2025], ["Ge", 0.375, 0.625, 0.2025], ["Ge", 0.625, 0.375, 0.2025], ["Ge", 0.875, 0.125, 0.2025], ["Ge", 0.625, 0.875, 0.2025], ["Ge", 0.875, 0.625, 0.2025], ["Ge", 0.0, 0.25, 0.162], ["Ge", 0.25, 0.0, 0.162], ["Ge", 0.0, 0.75, 0.162], ["Ge", 0.25, 0.5, 0.162], ["Ge", 0.5, 0.25, 0.162], ["Ge", 0.75, 0.0, 0.162], ["Ge", 0.5, 0.75, 0.162], ["Ge", 0.75, 0.5, 0.162], ["Ge", 0.125, 0.125, 0.1215], ["Ge", 0.375, 0.375, 0.1215], ["Ge", 0.125, 0.625, 0.1215], ["Ge", 0.375, 0.875, 0.1215], ["Ge", 0.625, 0.125, 0.1215], ["Ge", 0.875, 0.375, 0.1215], ["Ge", 0.625, 0.625, 0.1215], ["Ge", 0.875, 0.875, 0.1215], ["Ge", 0.9941, 0.0048, 0.0809], ["Ge", 0.2474, 0.2533, 0.0803], ["Ge", 0.991, 0.5065, 0.0823], ["Ge", 0.2486, 0.7514, 0.0838], ["Ge", 0.5, 0.003, 0.0828], ["Ge", 0.7456, 0.253, 0.0798], ["Ge", 0.4973, 0.497, 0.0787], ["Ge", 0.7503, 0.7526, 0.0794], ["Ge", 0.1019, 0.3704, 0.044], ["Ge", 0.3782, 0.1283, 0.0423], ["Ge", 0.1349, 0.887, 0.0453], ["Ge", 0.3787, 0.6439, 0.0414], ["Ge", 0.6235, 0.3771, 0.0367], ["Ge", 0.8563, 0.1151, 0.0394], ["Ge", 0.6104, 0.8703, 0.0412], ["Ge", 0.8829, 0.6356, 0.038], ["Ge", 0.9938, 0.2308, 0.0032], ["Ge", 0.2971, 0.9641, 0.0078], ["Ge", 0.0481, 0.744, 0.0044], ["Ge", 0.1466, 0.4905, 0.9898], ["Ge", 0.5133, 0.228, 0.9985], ["Ge", 0.7103, 0.0109, 0.9991], ["Ge", 0.4438, 0.8055, 0.0007], ["Ge", 0.734, 0.5295, 0.0016], ["O", 0.7603, 0.5361, 0.678], ["O", 0.8631, 0.7529, 0.6414], ["O", 0.9274, 0.9431, 0.5584], ["O", 0.1474, 0.0793, 0.5007], ["Ga", 0.4645, 0.4757, 0.6367], ["Si", 0.949, 0.0381, 0.7202], ["O", 0.0755, 0.0253, 0.9228], ["O", 0.2737, 0.603, 0.7322], ["Ga", 0.8721, 0.8208, 0.7614], ["O", 0.5514, 0.2798, 0.5117], ["O", 0.8466, 0.8447, 0.4203], ["O", 0.2715, 0.0048, 0.9596], ["O", 0.7048, 0.7626, 0.9154], ["O", 0.8132, 0.2353, 0.884], ["O", 0.9536, 0.3598, 0.6657], ["Si", 0.0956, 0.5217, 0.4829], ["O", 0.4386, 0.962, 0.6836], ["O", 0.5886, 0.5648, 0.6276], ["Si", 0.318, 0.3254, 0.9403], ["O", 0.375, 0.8523, 0.5466], ["O", 0.1257, 0.8069, 0.8978], ["O", 0.5062, 0.0599, 0.497], ["Si", 0.0304, 0.4771, 0.6768], ["Si", 0.92, 0.423, 0.9433], ["O", 0.978, 0.1284, 0.6857], ["Si", 0.4043, 0.5267, 0.8905], ["O", 0.2415, 0.0453, 0.5662], ["Si", 0.0561, 0.3177, 0.5832], ["O", 0.0692, 0.012, 0.7439], ["O", 0.8416, 0.0912, 0.7455], ["Si", 0.8235, 0.9191, 0.5273], ["O", 0.6793, 0.2072, 0.5736], ["O", 0.7068, 0.9829, 0.8873], ["O", 0.3368, 0.4051, 0.9033], ["O", 0.1073, 0.132, 0.9896], ["O", 0.6355, 0.6381, 0.9876], ["O", 0.8444, 0.4011, 0.8255], ["O", 0.2723, 0.7254, 0.4425], ["O", 0.1661, 0.153, 0.4298], ["O", 0.545, 0.2619, 0.8358], ["O", 0.0342, 0.5873, 0.6469], ["O", 0.7374, 0.1605, 0.4405], ["Si", 0.9914, 0.712, 0.6294], ["O", 0.3727, 0.5159, 0.674], ["Si", 0.4649, 0.2252, 0.6459], ["O", 0.8206, 0.0124, 0.4926], ["O", 0.8557, 0.3659, 0.4099], ["O", 0.7886, 0.4931, 0.7545], ["O", 0.6277, 0.6681, 0.4086], ["O", 0.1741, 0.6432, 0.9976], ["O", 0.4765, 0.277, 0.6895], ["O", 0.7737, 0.9444, 0.9594], ["Si", 0.3287, 0.0511, 0.6818], ["O", 0.3502, 0.66, 0.5074], ["O", 0.7954, 0.4675, 0.9602], ["Ga", 0.2705, 0.7798, 0.8823], ["O", 0.5058, 0.5618, 0.9199], ["O", 0.3337, 0.2061, 0.5211], ["O", 0.3422, 0.9014, 0.8619], ["Ga", 0.5877, 0.6835, 0.9391], ["O", 0.268, 0.6541, 0.5767], ["O", 0.4722, 0.7927, 0.9526], ["O", 0.6903, 0.903, 0.5418], ["O", 0.8485, 0.1007, 0.8186], ["O", 0.9475, 0.2903, 0.959], ["O", 0.4728, 0.0197, 0.5806], ["Si", 0.3053, 0.7341, 0.7168], ["Si", 0.6753, 0.2851, 0.5346], ["O", 0.0193, 0.6442, 0.4769], ["O", 0.019, 0.4271, 0.4584], ["Si", 0.9481, 0.2216, 0.6519], ["O", 0.9052, 0.8843, 0.9021], ["O", 0.124, 0.2469, 0.5499], ["O", 0.7472, 0.2727, 0.7733], ["O", 0.6944, 0.3638, 0.6322], ["Si", 0.8318, 0.4728, 0.5609], ["Si", 0.5727, 0.4032, 0.8417], ["O", 0.811, 0.7062, 0.7252], ["O", 0.9662, 0.5352, 0.7135], ["O", 0.6291, 0.8208, 0.6708], ["Si", 0.1336, 0.9002, 0.766], ["O", 0.4407, 0.2704, 0.9563], ["Si", 0.8869, 0.6572, 0.4938], ["Si", 0.7718, 0.1363, 0.7824], ["Si", 0.8253, 0.146, 0.4768], ["O", 0.4472, 0.5537, 0.4479], ["O", 0.4449, 0.333, 0.6166], ["O", 0.4082, 0.0825, 0.8182], ["O", 0.5894, 0.1594, 0.6389], ["O", 0.6151, 0.122, 0.9811], ["O", 0.2984, 0.8844, 0.6144], ["O", 0.1596, 0.4394, 0.6894], ["O", 0.4078, 0.2262, 0.451], ["Ga", 0.139, 0.561, 0.5742], ["O", 0.6741, 0.4141, 0.8744], ["O", 0.4773, 0.2323, 0.7643], ["O", 0.4621, 0.8706, 0.7986], ["Si", 0.3968, 0.2547, 0.7274], ["Si", 0.2123, 0.1468, 0.5354], ["O", 0.354, 0.1359, 0.6452], ["O", 0.3107, 0.6308, 0.8833], ["O", 0.1117, 0.5011, 0.5271], ["Si", 0.0348, 0.8852, 0.9212], ["Si", 0.2833, 0.4827, 0.7074], ["O", 0.223, 0.8266, 0.7391], ["O", 0.7819, 0.236, 0.5088], ["O", 0.9054, 0.4338, 0.8977], ["Si", 0.7673, 0.8882, 0.9161], ["O", 0.9287, 0.3696, 0.5677], ["O", 0.884, 0.79, 0.5128], ["Si", 0.7564, 0.4063, 0.7887], ["O", 0.3232, 0.3737, 0.7345], ["Si", 0.0791, 0.0951, 0.4613], ["O", 0.6333, 0.0852, 0.7934], ["Si", 0.5112, 0.167, 0.8032], ["Si", 0.4497, 0.1916, 0.4948], ["Si", 0.3286, 0.6138, 0.4648], ["O", 0.1302, 0.4257, 0.6008], ["O", 0.7892, 0.6442, 0.4613], ["O", 0.2256, 0.9448, 0.7991], ["O", 0.3188, 0.1364, 0.7191], ["O", 0.4616, 0.4843, 0.8502], ["Si", 0.8104, 0.3699, 0.87], ["O", 0.8087, 0.5383, 0.6016], ["Si", 0.2869, 0.7391, 0.54], ["Ga", 0.6103, 0.9023, 0.7836], ["O", 0.0223, 0.8191, 0.7788], ["Ga", 0.783, 0.8108, 0.6816], ["O", 0.014, 0.6864, 0.5829], ["O", 0.02, 0.8286, 0.9637], ["O", 0.7075, 0.4183, 0.5463], ["Ga", 0.7905, 0.0937, 0.8655], ["O", 0.037, 0.2177, 0.6161], ["O", 0.8209, 0.1793, 0.6359], ["O", 0.3922, 0.8866, 0.4061], ["Si", 0.5309, 0.8665, 0.7011], ["O", 0.8677, 0.5666, 0.5284], ["O", 0.4456, 0.7617, 0.7183], ["O", 0.209, 0.9775, 0.6745], ["O", 0.0805, 0.8223, 0.6367], ["O", 0.6279, 0.4495, 0.802], ["Ga", 0.024, 0.8181, 0.5503], ["O", 0.1615, 0.797, 0.5276], ["O", 0.2238, 0.5172, 0.4621], ["O", 0.9605, 0.1747, 0.4647], ["Si", 0.698, 0.2273, 0.6194], ["Si", 0.1683, 0.0985, 0.9487], ["O", 0.6077, 0.9294, 0.7334], ["O", 0.0381, 0.9665, 0.4467], ["Si", 0.715, 0.5046, 0.635], ["O", 0.7563, 0.8525, 0.7941], ["O", 0.2647, 0.7463, 0.6725], ["Si", 0.8286, 0.5647, 0.7175], ["Si", 0.2123, 0.8566, 0.6496], ["O", 0.2713, 0.4162, 0.9732], ["O", 0.0294, 0.506, 0.9571], ["Si", 0.3463, 0.9563, 0.5785], ["Ga", 0.5562, 0.9834, 0.539], ["O", 0.8897, 0.9082, 0.7101], ["Si", 0.3582, 0.9464, 0.8185], ["O", 0.2242, 0.2191, 0.9313]]}, "definitions": "The barrier for holes is the channel's valence edge less the insulator's, and that for electrons is the insulator's conduction edge less the channel's. By our own rule, the glass's valence edge passes over one filled level for every 20 anions, which in oxides usually puts it 0.2 to 0.7 eV under the highest, and with nitrogen can put it further. Its conduction edge passes over up to as many empty levels that are spread over fewer than ten atoms.", "run_times": ["r²SCAN and HSE06 on the channel's crystal in our DFT code (8 atoms): 44 s on 16 vCPUs (Intel Xeon).", "melt, quench and vibrations of the glass with PET-MAD, 6 runs (116 atoms): 928 to 2,333 s each on 4 vCPUs (AMD EPYC, Intel Xeon).", "r²SCAN relaxation of the glass in our DFT code, 6 runs (116 atoms): 116 to 770 s each on 16 vCPUs (AMD EPYC, Intel Xeon).", "levels of the glass in our DFT code, once with HSE06 and twice with dielectric-dependent PBE0, 6 runs (116 atoms): 387 to 1,150 s each on 16 vCPUs (AMD EPYC, Intel Xeon).", "melt and quench of the insulator on the channel with PET-MAD, 10 runs (249 atoms): 586 to 1,186 s each on 16 vCPUs (Intel Xeon).", "r²SCAN relaxation of the stack in our DFT code, 10 runs (249 atoms): 223 to 527 s each on 16 vCPUs (AMD EPYC, Intel Xeon)."]}